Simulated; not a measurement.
{"formula": "Rb6MnCl8", "space_group": "Fm-3m", "property": "orbital make-up of the electronic states", "method": {"name": "r²SCAN+U+rVV10 (U = 1.7 eV on Mn), with Löwdin's projections of the states", "program": "our DFT code", "known_error": "In our tests on eleven compounds of Cr to Ni, VASP's U, which acts on other orbitals than our DFT code's, gave the d states 1 to 9 points more of the valence edge, in one made the lowest empty state another band's, and moved the d states' centre up by up to 0.4 eV and the anion's p down by up to 0.6 in the five where those were compared, while another choice of orbitals often changes a share by 10 to 60% of itself."}, "notes": ["Our DFT code projects the states on free atoms' orbitals, made orthogonal by Löwdin's method, and our own script averages over energy, so counts and shares are approximate.", "A shell's centre is the mean energy of the middle 80% of its filled states, over all its element's atoms, and its marks are the means around their 10% and 90% points. Its count includes its share of the bonds, so a formally empty shell has one too.", "Energies are from the valence-band top, and states are counted down to −12 eV, or −17 for Rb 4p and Cl 3p. A shell may have gaps between its marks, so its centre is a mean and needn't be a level. Weight in a distant band can pull a mark far out, and the centre too.", "The U lowers the filled states of the shell that it acts on and raises the empty ones, so these figures depend on its size.", "The shares of the highest filled and the lowest empty state are means over any states that are degenerate with them. Those within 0.3 eV can differ, since a flatter band nearby can outweigh that state.", "These states are calculated without spin–orbit coupling, which would split Rb 4p.", "The remaining notes are on the crystal's structure and ground state.", "In our tests on five chlorides and bromides, the gap in r²SCAN with a U was up to 1.5 eV too narrow.", "r²SCAN+U+rVV10 can choose the wrong magnetic order, or give one to a crystal that really has none."], "caution": "Some of these results are doubtful; see the notes after them.", "values": {"filled_shells": {"Rb 4p": {"electrons_per_atom": 6.0, "centre_eV": -9.25, "lower_mark_eV": -9.4, "upper_mark_eV": -9.1}, "Mn 3d": {"electrons_per_atom": 5.2, "centre_eV": -2.44, "lower_mark_eV": -3.3, "upper_mark_eV": -0.4}, "Cl 3p": {"electrons_per_atom": 5.8, "centre_eV": -1.53, "lower_mark_eV": -2.6, "upper_mark_eV": -1.0}}, "shares_within_0.3_eV_of_the_valence_band_top_percent": {"Cl 3p": 65, "Mn 3d": 33, "the rest": 2}, "shares_within_0.3_eV_of_the_conduction_band_bottom_percent": {"Cl 3p": 2, "the rest": 98}, "shares_of_the_highest_filled_state_percent": {"Cl 3p": 66, "Mn 3d": 33, "the rest": 1}, "shares_of_the_lowest_empty_state_percent": {"Cl 3p": 1, "the rest": 99}, "other_spins_edge_below_the_valence_band_top_eV": 0.92, "other_spins_edge_above_the_conduction_band_bottom_eV": 0.2, "top_and_bottom_have_opposite_spins": false}, "structure": {"cell": {"a": 12.853}, "sites": [["Rb", "24d", 0, 0.25, 0.25], ["Mn", "4a", 0, 0, 0], ["Cl", "8c", 0.25, 0.25, 0.25], ["Cl", "24e", 0.2021, 0, 0]], "relaxed_in": "r²SCAN+U+rVV10 (U = 1.7 eV on Mn)", "starting_structure": "a guess, made by putting other elements into another crystal's structure, and relaxing or resizing it with learned potentials"}, "ground_state": {"method": "r²SCAN+U+rVV10", "program": "our DFT code", "energy_above_hull_meV_per_atom": 36, "magnetic_order": "ferromagnetic", "kind_of_order_is_decided_in_this_method": false}, "notes_on_the_results": {"notes": ["The highest energy at which Rb 4p holds most of the states is −9.08 eV, and the next band begins 5.70 eV above that.", "The rest of the states lies in shells that aren't named, such as most elements' outer s, or in no orbital, as between the atoms. At the conduction-band bottom it is so large that the named shells are a poor description. Most metals' empty p shells aren't projected on, so their neighbours' counts and shares take in part of that weight.", "The remaining notes are on the crystal's structure and ground state.", "The magnetic order is undecided, since the lowest states are too close to rank with confidence. The spins lie 9.1 Å or more apart and hardly couple, so they would be paramagnetic at all but the lowest temperatures.", "The gap depends on the order: in r²SCAN+U+rVV10 and on the same k-points, another state, with opposed spins and no net moment, has a gap that is 0.10 eV wider."]}, "run_times": {"this_property": ["Our DFT code, r²SCAN+U+rVV10 single point with density of states (15 atoms, 4×4×4 k-mesh, 8×8×8 k-mesh for the density of states, spin-polarised): 55 s on 16 vCPUs (Intel Xeon)."]}}